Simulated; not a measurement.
{"formula": "Sr4SbAsO", "space_group": "I4mm", "property": "Seebeck coefficient against doping and temperature", "of": {"carriers": "electrons"}, "method": {"name": "Boltzmann equation at a constant relaxation time, on HSE06's bands with spin–orbit coupling, as our own script fitted them to its levels and r²SCAN's", "program": "The DFT code and BoltzTraP2 26.3.1", "known_error": "In our only tests with gaps over 1 eV in r²SCAN, on three oxides and TiCoSb, whose gaps reach 2.2 eV, it fell short of all 14 measured coefficients, typically by a third. Our checks add no k-points between the lines that a note describes, so a value can occasionally be off by several times what they show, above all where many bands cross near an edge, as in a supercell."}, "notes": ["Each mass is that of one parabolic band with as many electrons and the same conductivity or Seebeck coefficient.", "The values without an axis are for grains of all orientations side by side.", "While one sign of carrier conducts, the coefficient depends on how the relaxation time changes with energy, and not on its length. The second set of values has scattering in proportion to the density of states, which in doped crystals missed measurements by more, nearly always falling short, and sometimes had the wrong sign.", "Doping only moves the Fermi level in the static crystal's bands, which is crude at 10²¹ per cm³. Phonon drag and polarons are left out, and whether the crystal can be so doped or so heated isn't calculated.", "The remaining notes are on the crystal's structure and ground state.", "The gap in r²SCAN+rVV10 is typically 20 to 30% too narrow, by our tests.", "With spin–orbit coupling a gap in r²SCAN+rVV10 is usually too narrow, so it needn't be nearer the real one than the gap without."], "caution": "Some of these results are doubtful; see the notes after them.", "structure": {"cell": {"a": 4.871, "c": 17.063}, "sites": [["Sr", "2a", 0, 0, 0], ["Sr", "2a", 0, 0, 0.3498], ["Sr", "4b", 0, 0.5, 0.1608], ["Sb", "2a", 0, 0, 0.8039], ["As", "2a", 0, 0, 0.5317], ["O", "2a", 0, 0, 0.1465]], "relaxed_in": "r²SCAN+rVV10", "starting_structure": "a calculated one, made by putting other elements into a structure from the Materials Project or the Crystallography Open Database and relaxing it with the learned potential PET-OMat"}, "values": {"net_doping_per_cm3": [1e+18, 1e+19, 1e+20, 1e+21], "seebeck_coefficient_microvolt_per_K": {"300 K": [-346, -163, -49, null], "600 K": [-441, -249, -97, null], "900 K": [-503, -308, -141, null]}, "seebeck_coefficient_with_scattering_by_density_of_states_microvolt_per_K": {"300 K": [-297, -118, -17, null], "600 K": [-382, -190, -41, null], "900 K": [-434, -239, -70, null]}, "seebeck_coefficient_by_axis_microvolt_per_K": {"a": {"300 K": [-346, -162, -49, null], "600 K": [-440, -248, -98, null], "900 K": [-504, -309, -143, null]}, "c": {"300 K": [-353, -170, -50, null], "600 K": [-445, -252, -87, null], "900 K": [-496, -300, -121, null]}}, "conductivity_over_relaxation_time_1e18_per_ohm_m_s": {"300 K": [0.1, 0.96, 7.5, null], "600 K": [0.088, 0.86, 7.1, null], "900 K": [0.077, 0.76, 6.5, null]}, "conductivity_over_relaxation_time_by_axis_1e18_per_ohm_m_s": {"a": {"300 K": [0.13, 1.3, 9.9, null], "600 K": [0.12, 1.1, 9.4, null], "900 K": [0.1, 1.0, 8.7, null]}, "c": {"300 K": [0.031, 0.31, 2.6, null], "600 K": [0.029, 0.28, 2.4, null], "900 K": [0.025, 0.25, 2.1, null]}}, "undoped_seebeck_coefficient_microvolt_per_K": {"900 K": -306}, "undoped_seebeck_coefficient_with_scattering_by_density_of_states_microvolt_per_K": {"900 K": -744}, "undoped_seebeck_coefficient_by_axis_microvolt_per_K": {"a": {"900 K": -268}, "c": {"900 K": -726}}, "undoped_conductivity_over_relaxation_time_1e18_per_ohm_m_s": {"900 K": 0.00024}, "undoped_conductivity_over_relaxation_time_by_axis_1e18_per_ohm_m_s": {"a": {"900 K": 0.00033}, "c": {"900 K": 6.1e-05}}, "undoped_carriers_of_each_sign_per_cm3": {"900 K": 2100000000000000.0}, "fermi_level_above_the_conduction_band_bottom_eV": {"300 K": [-0.04, 0.04, 0.21, null], "600 K": [-0.14, -0.01, 0.19, null], "900 K": [-0.26, -0.08, 0.16, null]}, "conductivity_mass_in_electron_masses": {"300 K": [0.28, 0.29, 0.38, null], "600 K": [0.32, 0.33, 0.4, null], "900 K": [0.36, 0.37, 0.43, null]}, "seebeck_mass_in_electron_masses": {"300 K": [0.32, 0.32, 0.36, null], "600 K": [0.33, 0.34, 0.37, null], "900 K": [0.36, 0.36, 0.4, null]}, "highest_power_factor_over_relaxation_time_1e10_W_per_m_K2_s": {"300 K": 2.6, "600 K": 7.0, "900 K": 16}, "doping_at_that_power_factor_per_cm3": {"300 K": 1e+19, "600 K": 5e+19, "900 K": 7e+20}, "seebeck_coefficient_at_that_power_factor_microvolt_per_K": {"300 K": -142, "600 K": -136, "900 K": -74}, "with_a_coefficient_of_at_least_100_microvolt_per_K": {"highest_power_factor_over_relaxation_time_1e10_W_per_m_K2_s": {"900 K": null}, "doping_at_that_power_factor_per_cm3": {"900 K": null}, "seebeck_coefficient_at_that_power_factor_microvolt_per_K": {"900 K": null}}, "gap_of_these_bands_eV": 1.6}, "ground_state": {"method": "r²SCAN+rVV10", "program": "dft", "energy_above_hull_meV_per_atom": 0, "magnetic_order": "none"}, "notes_on_the_results": {"notes": ["The bands are r²SCAN's, corrected by a fit to HSE06's own levels at 49 k-points. Near the edges the fit misses a point that is left out of it by about 5 meV, on average.", "The bands have a gap of 1.60 eV, against a gap of 1.37 eV in r²SCAN with spin–orbit coupling.", "Within 0.3 eV of their bottom, the conduction bands have minima at the zone-boundary point k = (0, 0, 1) (one valley). Here k is in the reciprocal axes of the conventional cell. Valleys with a barrier of under 15 meV between them count as one. Where two bands cross, the interpolation can make the crossing look like a valley.", "The sums count the calculated bands' states within 1.2 eV of the band edges, with BoltzTraP2's limit on the Fermi function's argument (fd._FD_XMAX) set to 60. For the second set, our script finds the mean squared velocity at each energy in bins of 0.005 meV, on up to eight randomly shifted k-meshes.", "BoltzTraP2 interpolated the bands from 178 k-points that symmetry leaves distinct, and misses further points near the edges by about 1 meV. The crystal's lattice planes lie up to 8.5 Å apart, so each k-point near a band edge was put on a line of 12 across the zone, at right angles to those planes. As a check, the sums were repeated with lines of half as many, and with a Fourier series that is smoother from one line to the next, each time with other random shifts. That changes the given tables of Seebeck coefficients and conductivities by 2% or less, with a coefficient's size taken as at least 86 μV/K and at most 500. Any that it changes by over 5%, or doesn't give, is null, as is an axis's coefficient wherever its conductivity is. So is any mass or power factor that rests on one, or itself changes by over 10%, or whose best doping isn't settled.", "The undoped values hang on the gap, and the coefficient above all on the assumption that electrons and holes have the same relaxation time. At 900 K they hold only for a perfect crystal, since a real one's defects can outnumber so few carriers. At 300 and 600 K so few carriers cross the gap that they aren't given.", "A null Seebeck coefficient at one doping is where the Fermi level would lie over 0.5 eV beyond the gap, which wasn't calculated.", "The highest power factor is sought among the dopings of 10¹⁷ to 10²¹ per cm³ that give the coefficient the carriers' own sign, and leave the Fermi level within 0.5 eV of the gap. At 900 K it is still rising at one of those limits. At 900 K its coefficient is under 100 μV/K in size, so the carriers' own conduction of heat would leave a poor thermoelectric."]}, "run_times": {"this_property": ["r²SCAN single point, 2 runs (7 atoms): 9 s (75 k-points) and 14 s (243 k-points) on 4 vCPUs (AMD EPYC).", "r²SCAN single point with band energies, 6 runs (7 atoms, 75 k-points): from 7 s (bands at 6 k-points) to 19 s (bands at 50 k-points) on 4 vCPUs (AMD EPYC), summing to 62 s.", "r²SCAN+SOC single point with band energies, 3 runs (7 atoms, 75 k-points): from 12 s (bands at 30 k-points) to 14 s (bands at 35 k-points) on 16 vCPUs (AMD EPYC), summing to 40 s.", "r²SCAN+SOC single point with band energies, 2 runs (7 atoms, 75 k-points): 17 s (bands at 6 k-points) and 22 s (bands at 9 k-points) on 4 vCPUs (AMD EPYC).", "Gaussian-process model of a hybrid's correction to the bands, 3 runs: 1 to 3 s each on 4 vCPUs (AMD EPYC), summing to 6 s.", "HSE06+SOC single point with band energies, 2 runs (7 atoms, 25 k-points, light settings): 82 s (bands at 19 k-points) and 2.2 min (bands at 24 k-points) on 16 vCPUs (AMD EPYC).", "r²SCAN+SOC single point with band energies (7 atoms, 75 k-points, bands at 95 k-points): 83 s on 16 vCPUs (Intel Xeon).", "BoltzTraP2, band interpolation and Boltzmann transport, 3 runs (7 atoms, 20 bands): from 21 s (116 irreducible k-points) to 27 s (178 irreducible k-points) on 4 vCPUs (AMD EPYC), summing to 74 s.", "BoltzTraP2, band interpolation and search for valleys (7 atoms, 20 bands, 89 irreducible k-points): 4 s on 4 vCPUs (AMD EPYC).", "Together these used 1.7 vCPU-hours."]}}